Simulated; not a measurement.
{"formula": "TiVS2", "space_group": "Pmma", "property": "Bader charges", "method": {"name": "r²SCAN, with Bader's analysis of the density", "program": "our DFT code", "known_error": "In our tests on over 100 crystals, our DFT code's and VASP's mean charges of an element differed by 0.01 e in the median, and by about 0.3 e at most, in perchlorates, where our DFT code's match a calculation with all the electrons."}, "notes": ["Sites are numbered by element in the order of the structure's list, and are given only where an element's atoms differ by 0.05 e or more.", "A Bader charge is not an oxidation state: in a salt it's usually smaller, and in an alloy it also counts how the atoms share the space.", "Our own script averages the atoms' charges, and gives any maximum of the density on a bond between two like atoms of a non-metal or metalloid to those atoms.", "Electrons between the atoms, as in an electride, count as an atom's unless the density has a maximum there.", "The remaining notes are on the crystal's structure and ground state.", "Without a U, r²SCAN can turn an insulating sulfide or selenide with moments into a metal, as r²SCAN did GaV₄S₈ in our tests, though most such metals had no gap in HSE06 either.", "r²SCAN can give a metal moments that are too large, or that the real one lacks, and can choose the wrong order."], "values": {"mean_charges_e": {"Ti": 1.47, "V": 1.28, "S": -1.38}, "charges_of_unlike_sites_e": {"S1": -1.35, "S2": -1.4}, "mean_basin_volumes_Å3": {"Ti": 10.3, "V": 10.6, "S": 21.1}}, "structure": {"cell": {"a": 6.006, "b": 3.558, "c": 5.899}, "sites": [["Ti", "2a", 0, 0, 0], ["V", "2d", 0, 0.5, 0.5], ["S", "2e", 0.25, 0, 0.3431], ["S", "2f", 0.25, 0.5, 0.838]], "relaxed_in": "r²SCAN", "starting_structure": "a calculated one from the Alexandria database"}, "ground_state": {"method": "r²SCAN", "program": "our DFT code", "energy_above_hull_meV_per_atom": 81, "magnetic_order": "antiferromagnetic"}, "notes_on_the_results": {"notes": ["The remaining notes are on the crystal's structure and ground state.", "The crystal's relaxation began in space group Pmc2_1 with 8 atoms in the primitive cell, and ended within 0.03 Å of the higher symmetry of space group Pmma."]}, "run_times": {"this_property": ["Our DFT code, r²SCAN single point with Bader charges (8 atoms, 672 k-points, spin-polarised): 53 s on 16 vCPUs (AMD EPYC)."]}}